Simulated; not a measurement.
{"formula": "K2CdFeF6", "space_group": "I4/mmm", "property": "relaxed structure and formation energy", "method": {"name": "r²SCAN+U (U = 2.5 eV on Fe)", "program": "dft", "known_error": "On oxides and halides with a U in our tests, it missed measured formation enthalpies by 0.03 eV per atom and volumes by 1% on average. Its competing phases and elements may have used any of our builds. Put on one zero, their energies agreed within 0.13 meV per atom in nine of ten, but about one magnetic run in fifty ended in another state."}, "notes": ["A learned potential took the relaxation's first steps, and DFT finished it. No distortion of lower symmetry was looked for, except any that an order of spins or orbitals brings, so the crystal may be unstable against one.", "The hull is built from a list of measured and predicted phases of these elements, in the same method. Most of those were relaxed by a learned potential and then loosely by DFT, which in a few left the potential's cell as it was.", "The energies of the metals with a U, and of O₂, F₂ and Cl₂, each have a shift that is fitted to measured formation enthalpies.", "In our tests on fluorides of Cr and Co, the method favoured the metal's higher valence by about 0.2 eV per metal atom, which bears on the energy above the hull.", "A label such as F1 counts that element's sites, in the structure's order.", "The formation energy is relative to bcc K, hcp Cd, Fe's fitted energy and F₂'s fitted energy.", "Our list of phases has no other structure of this formula, so none was compared.", "Its gap is called direct or indirect in the zone of the magnetic cell, which is twice as large as the crystal's primitive cell and folds its bands.", "In our tests on five chlorides and bromides, the gap in r²SCAN with a U was up to 1.5 eV too narrow. We have tested no fluoride, whose gap may be several eV too narrow.", "r²SCAN+U can choose the wrong magnetic order, or give one to a crystal that really has none."], "caution": "Some of these results are doubtful; see the notes after them.", "values": {"formation_energy_eV_per_atom": -2.739, "energy_above_hull_meV_per_atom": 15, "band_gap_eV": 1.94, "gap_is_direct": false, "least_direct_gap_eV": 1.99, "density_g_per_cm3": 3.89, "volume_Å3_per_atom": 15.38, "magnetic_order": "antiferromagnetic", "kind_of_order_is_decided_in_this_method": true, "net_moment_μB_per_formula_unit": 0.0, "dimensions_of_bonding": 3, "is_polar": false, "nearest_neighbours_Å": {"Fe–F": 1.99, "Cd–F": 2.19, "K–F": 3.0}, "neighbours": {"K": "12 F (8 at 3.00 and 4 at 3.03 Å) [KF₁₂ cuboctahedron]", "Cd": "6 F (4 at 2.19 and 2 at 2.21 Å) [CdF₆ octahedron]", "Fe": "6 F (2 at 1.99 and 4 at 2.09 Å) [FeF₆ octahedron]", "F1": "1 Fe at 1.99 Å, 1 Cd at 2.21 Å (Fe–F–Cd 180°) and 4 K at 3.03 Å", "F2": "1 Fe at 2.09 Å, 1 Cd at 2.19 Å (Fe–F–Cd 180°) and 4 K at 3.00 Å"}, "shortest_distances_of_other_pairs_Å": {"K–Cd": 3.68, "K–Fe": 3.68}, "lowest_mixture_of_other_formulas": [{"formula": "KCdF3", "space_group": "Pnma", "share_of_atoms": 0.5, "formation_energy_eV_per_atom": -2.719, "structure_is_from": "the Materials Project"}, {"formula": "KFeF3", "space_group": "C2/c", "share_of_atoms": 0.5, "formation_energy_eV_per_atom": -2.789, "structure_is_by_analogy": true}], "energy_above_that_mixture_meV_per_atom": 15}, "structure": {"cell": {"a": 6.048, "c": 8.409}, "sites": [["K", "4d", 0, 0.5, 0.25], ["Cd", "2a", 0, 0, 0], ["Fe", "2b", 0, 0, 0.5], ["F", "4e", 0, 0, 0.2628], ["F", "8h", 0.256, 0.256, 0]], "relaxed_in": "r²SCAN+U (U = 2.5 eV on Fe)", "before_relaxation": {"source": "a calculated one from the Alexandria database", "space_group": "I4/mmm", "cell": {"a": 6.144, "c": 8.567}, "sites": [["K", "4d", 0, 0.5, 0.25], ["Cd", "2a", 0, 0, 0], ["Fe", "2b", 0, 0, 0.5], ["F", "4e", 0, 0, 0.263], ["F", "8h", 0.2567, 0.2567, 0]]}}, "notes_on_the_results": {"notes": ["Through its 6 F, Cd shares corners with 6 Fe. Through its 6 F, Fe shares corners with 6 Cd. That count leaves out K.", "Occupations of the d shells' natural orbitals, out of 1 for each spin, with U = 2.5 eV on Fe: Fe, majority 1.00 × 3, 0.99 × 2 and minority 1.00, 0.10, 0.06, 0.03 × 2.", "The electrons with a U may settle in several states, and this is the lowest that a search found in this cell."]}, "run_times": {"relaxation_and_ground_state": ["The learned potential PET-OMat, first guess at the structure, which DFT may not use (10 atoms): 10 s on 4 vCPUs (AMD EPYC).", "r²SCAN+U single point, 11 runs: from 9 s (10 atoms, 75 k-points, light settings) to 27 s (20 atoms, 32 k-points, spin-polarised, light settings) on 4 vCPUs (Intel Xeon), summing to 3.0 min.", "r²SCAN+U single point (20 atoms, 144 k-points, spin-polarised): 10 s on 16 vCPUs (Intel Xeon).", "r²SCAN+U search for the lowest filling of the orbitals, 2 runs (spin-polarised, light settings): 16 s (20 atoms, 8 k-points) and 23 s (10 atoms, 16 k-points) on 4 vCPUs (Intel Xeon).", "r²SCAN+U relaxation (10 atoms, 75 k-points, spin-polarised, 6 steps): 34 s on 4 vCPUs (Intel Xeon).", "r²SCAN+U relaxation, 2 runs (10 atoms, spin-polarised, 2 steps): 9 s (288 k-points) and 10 s (7×7×7 k-mesh) on 16 vCPUs (Intel Xeon).", "r²SCAN+U single point with band energies, 2 runs (20 atoms, 144 k-points, spin-polarised): 10 s (bands at 17 k-points) and 44 s (bands at 64 k-points) on 16 vCPUs (Intel Xeon).", "Together these used 40 vCPU-minutes."]}}